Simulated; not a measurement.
{"formula": "Y2O2Te", "space_group": "I4/mmm", "property": "point defect", "of": {"defect": "O on Te's site"}, "method": {"name": "DD-RSH-CAM supercell at one k-point, with the atoms held where r²SCAN left them after a search in PBEsol, and corrected for its size", "program": "VASP 6.6.1, with our DFT code for the band gap and the permittivities, and pydefect 0.10.1 for the correction"}, "notes": ["Charges from +2 to −2 were calculated, in a supercell of 60 atoms whose images lie 11.1 Å apart. There, at one mean-value k-point, away from Γ, VASP relaxed 18 defect structures with PBEsol, and then, with r²SCAN, the best at each charge that the defect held. A relaxation stops, often at its first step in the second functional, once it is predicted to gain under 4 meV more in the first or 8 meV in the second, and that gain is counted. One that runs out of steps may have up to 50 meV left. The size correction (after Kumagai and Oba) uses a static permittivity of 14 to 28 by axis.", "In our tests on nine oxides of Zn, Cd or main-group metals, DD-RSH-CAM's gap was always wider than the measured one, by 0.7 eV on average. So this gap may be too wide, and levels may lie nearer one edge or both than is given.", "The remaining notes are on the crystal's structure and ground state.", "The gap in r²SCAN is typically 20 to 30% too narrow, by our tests."], "caution": "Some of these results are doubtful; see the notes after them.", "values": {"host_band_gap_eV": 1.93, "stable_charges": [2, 0], "transition_levels": [{"charges": "+2/0", "above_valence_band_eV": 0.48, "below_conduction_band_eV": 1.45}]}, "structure": {"cell": {"a": 3.924, "c": 12.464}, "sites": [["Y", "4e", 0, 0, 0.3367], ["O", "4d", 0, 0.5, 0.25], ["Te", "2a", 0, 0, 0]], "relaxed_in": "r²SCAN", "starting_structure": "a calculated one from the Materials Project"}, "ground_state": {"method": "r²SCAN", "program": "our DFT code", "energy_above_hull_meV_per_atom": 0, "magnetic_order": "none"}, "notes_on_the_results": {"notes": ["VASP then ran DD-RSH-CAM on three of the defect's structures and on the perfect cell, with the atoms held. Those are the states that were stable in r²SCAN or might become so, and the hybrid hasn't tested any other charge. The valence-band top is the perfect cell's highest level, moved by r²SCAN's step from its k-point to the true top, and the gap of 1.9 eV is DD-RSH-CAM's by our DFT code. These values leave out spin–orbit coupling, which narrows the ground state's gap by 0.02 eV. DD-RSH-CAM's share of exact exchange falls from 100% at short range to 16% at long range, which is the inverse of the crystal's electronic permittivity, and is half way between at 0.4 Å.", "As the Fermi level rises through the gap, the defect's charge goes from +2 to 0. (+2/0) lies 0.48 eV above the valence-band top and 1.45 eV below the conduction-band bottom. It takes more than one electron at once (negative U), and there the charge +1 lies 0.35 eV higher. No negative state was found to be stable in the gap.", "Counting from the valence-band top, the study from r²SCAN's energies, in HSE06's gap of 1.7 eV, has (+2/0) at 0.26 eV. That puts (+2/0) 1.39 eV below HSE06's conduction-band bottom.", "At a charge of 0, it has 2 Y at 2.12 Å, 2 Te at 3.23 Å and 4 O at 3.37 Å, where Te had 10 Y at 3.44 to 4.20 Å, 8 O at 3.68 Å and 4 Te at 3.92 Å (of which 8 Y are now 3.85 to 4.92 Å away, 4 O are now 4.55 Å away and 2 Te are now 4.69 Å away), and lies 1.7 Å off the site. At a charge of +2, it has 2 Te at 2.12 to 3.70 Å, 4 Y at 2.31 to 3.47 Å and 2 O at 3.13 Å, where Te had 10 Y at 3.44 to 4.20 Å, 8 O at 3.68 Å and 4 Te at 3.92 Å (of which 6 Y are now 4.74 to 5.43 Å away, 6 O are now 3.93 to 5.21 Å away and 2 Te are now 4.79 to 5.68 Å away), and lies 2.3 Å off the site.", "At a charge of +2 it has moved so far that it is really an interstitial beside a vacancy. An electron that might trap itself beside it wasn't sought. Only the nearest neighbours are listed, so longer bonds may be left out."], "on_the_method": {"known_error": "This sort of defect wasn't checked systematically, but donors' levels deeper than 0.1 eV were 0.4 eV from measured ones on average, and anion vacancies' 0.2 eV."}}, "run_times": {"this_property": ["Our DFT code, r²SCAN DFPT permittivity and Born charges with their ground state (5 atoms, 147 k-points, further k-points of its own for the field's response): 15 s on 4 vCPUs (AMD EPYC 9R45).", "Our DFT code, RPA@r²SCAN dielectric matrix at one q-point with its ground state (5 atoms, 9 k-points, 861 empty bands, 150 eV screening cutoff): 13 s on 4 vCPUs (AMD EPYC).", "Our DFT code, DD-RSH-CAM single point (5 atoms, 147 k-points): 4.5 min on 16 vCPUs (AMD EPYC).", "Our DFT code, DD-RSH-CAM's screened stand-in single point with band energies (5 atoms, 147 k-points, bands at 4 k-points): 9.0 min on 16 vCPUs (AMD EPYC).", "Our DFT code, r²SCAN single point (5 atoms, 100 k-points): 4 s on 4 vCPUs (AMD EPYC).", "Our DFT code, HSE06 single point with band energies (5 atoms, 147 k-points, bands at 4 k-points): 6.1 min on 16 vCPUs (AMD EPYC).", "Our DFT code, r²SCAN single point with band energies (5 atoms, 243 k-points, bands at 4 k-points): 5 s on 4 vCPUs (AMD EPYC).", "Our DFT code, r²SCAN DFPT Γ-point phonons, permittivity and Born charges with their ground state (5 atoms, 147 k-points, further k-points of its own for the field's response): 34 s on 4 vCPUs (AMD EPYC).", "pydefect, finite-size charge corrections, 18 runs: 2 to 7 s each on 4 vCPUs, summing to 50 s.", "Its runs, timed or not, include those on the perfect crystal, and the semilocal search for the defect's structures."]}}